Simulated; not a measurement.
{"formula": "ZrTe2", "space_group": "P-3m1", "property": "Bader charges", "method": {"name": "r²SCAN+rVV10, with Bader's analysis of the density", "program": "our DFT code", "known_error": "In our tests on over 100 crystals, our DFT code's and VASP's mean charges of an element differed by 0.01 e in the median, and by about 0.3 e at most, in perchlorates, where our DFT code's match a calculation with all the electrons."}, "notes": ["A Bader charge is not an oxidation state: in a salt it's usually smaller, and in an alloy it also counts how the atoms share the space.", "Our own script averages the atoms' charges, and gives any maximum of the density on a bond between two like atoms of a non-metal or metalloid to those atoms.", "Electrons between the atoms, as in an electride, count as an atom's unless the density has a maximum there.", "The values leave out spin–orbit coupling."], "values": {"mean_charges_e": {"Zr": 1.76, "Te": -0.88}, "mean_basin_volumes_Å3": {"Zr": 15.0, "Te": 38.9}}, "structure": {"cell": {"a": 3.991, "c": 6.723}, "sites": [["Zr", "1a", 0, 0, 0], ["Te", "2d", "1/3", "2/3", 0.2631]], "relaxed_in": "r²SCAN+rVV10", "starting_structure": "a calculated one from the Materials Project"}, "ground_state": {"method": "r²SCAN+rVV10", "program": "our DFT code", "energy_above_hull_meV_per_atom": 0, "magnetic_order": "none"}, "notes_on_the_results": {"notes": ["The remaining notes are on the crystal's structure and ground state.", "Spin–orbit coupling takes the ground state's density of states at the Fermi level from 0.20 to 0.26 per eV per atom."]}, "run_times": {"this_property": ["Our DFT code, r²SCAN+rVV10 single point with Bader charges (3 atoms, 2,890 k-points): 16 s on 4 vCPUs (AMD EPYC)."]}}